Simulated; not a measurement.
{"formula": "Na3P11", "space_group": "Pbcn", "property": "Bader charges", "method": {"name": "r²SCAN, with Bader's analysis of the density", "program": "our DFT code", "known_error": "In our tests on over 100 crystals, our DFT code's and VASP's mean charges of an element differed by 0.01 e in the median, and by about 0.3 e at most, in perchlorates, where our DFT code's match a calculation with all the electrons."}, "notes": ["Sites are numbered by element in the order of the structure's list, and are given only where an element's atoms differ by 0.05 e or more.", "A Bader charge is not an oxidation state: in a salt it's usually smaller, and in an alloy it also counts how the atoms share the space.", "Our own script averages the atoms' charges, and gives any maximum of the density on a bond between two like atoms of a non-metal or metalloid to those atoms.", "The remaining notes are on the crystal's structure and ground state.", "The gap in r²SCAN is typically 20 to 30% too narrow, by our tests."], "values": {"mean_charges_e": {"Na": 0.86, "P": -0.23}, "charges_of_unlike_sites_e": {"P1": -0.46, "P2": -0.41, "P3": -0.14, "P4": -0.14, "P5": -0.17, "P6": -0.2}, "mean_basin_volumes_Å3": {"Na": 10.6, "P": 26.3}}, "structure": {"cell": {"a": 9.825, "b": 12.469, "c": 10.493}, "sites": [["Na", "4c", 0, 0.2469, 0.25], ["Na", "8d", 0.2429, 0.4955, 0.5781], ["P", "4c", 0, 0.0047, 0.25], ["P", "8d", 0.019, 0.3537, 0.507], ["P", "8d", 0.0856, 0.1111, 0.8819], ["P", "8d", 0.0882, 0.3861, 0.8156], ["P", "8d", 0.1005, 0.2003, 0.5664], ["P", "8d", 0.1924, 0.2321, 0.7598]], "relaxed_in": "r²SCAN", "starting_structure": "a measured one from the Crystallography Open Database"}, "ground_state": {"method": "r²SCAN", "program": "our DFT code", "energy_above_hull_meV_per_atom": 0, "magnetic_order": "none"}, "run_times": {"this_property": ["Our DFT code, r²SCAN single point with Bader charges (56 atoms, 36 k-points): 33 s on 16 vCPUs (AMD EPYC)."]}}